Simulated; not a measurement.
{"formula": "CaAcReO6", "space_group": "P312", "property": "relaxed structure and formation energy", "method": {"name": "r²SCAN", "program": "dft", "known_error": "On oxides and halides in our tests, it missed measured formation enthalpies by 0.07 eV per atom and volumes by 1% on average."}, "notes": ["A learned potential took the relaxation's first steps, and DFT finished it. No distortion of lower symmetry was looked for, except any that an order of spins or orbitals brings, so the crystal may be unstable against one.", "The values with spin–orbit coupling rest on a further run, with no atom moved. All the others leave it out.", "The hull is built from a list of measured and predicted phases of these elements, in the same method. Most of those were relaxed by a learned potential and then loosely by DFT, which in a few left the potential's cell as it was.", "In our tests the cohesive energies of 22 transition metals missed by 0.4 eV per atom on average, and a compound carries its elements' errors in proportion.", "The formation energy is relative to fcc Ca, fcc Ac, hcp Re and O₂ molecules.", "Our list of phases has no other structure of this formula, so none was compared.", "Actinium has no stable isotope, so this crystal is radioactive.", "The gap in r²SCAN is typically 20 to 30% too narrow, by our tests."], "values": {"formation_energy_eV_per_atom": -2.71, "energy_above_hull_meV_per_atom": 50, "cohesive_energy_eV_per_atom": 6.07, "band_gap_eV": 2.43, "gap_is_direct": true, "least_direct_gap_eV": 2.43, "density_g_per_cm3": 6.63, "volume_Å3_per_atom": 15.29, "magnetic_order": "none", "formation_energy_with_spin_orbit_eV_per_atom": -2.701, "band_gap_with_spin_orbit_eV": 2.36, "least_direct_gap_with_spin_orbit_eV": 2.36, "dimensions_of_bonding": 3, "is_polar": false, "nearest_neighbours_Å": {"Re–O": 1.88, "Ca–O": 2.28, "Ac–O": 2.53}, "neighbours": {"Ca": "6 O at 2.28 Å [CaO₆ octahedron, angles 70 to 100°]", "Ac": "6 O at 2.53 Å [AcO₆ octahedron, angles 84 to 100°]", "Re": "6 O at 1.88 Å [ReO₆ octahedron]", "O": "1 Re at 1.88 Å, 1 Ca at 2.28 Å and 1 Ac at 2.53 Å"}, "shortest_distances_of_other_pairs_Å": {"Ca–Re": 3.21}, "lowest_mixture_of_other_formulas": [{"formula": "Ac3ReO8", "space_group": "P2_1/c", "share_of_atoms": 0.444, "formation_energy_eV_per_atom": -3.088, "structure_is_by_analogy": true}, {"formula": "Ca5Re2O12", "space_group": "R-3c", "share_of_atoms": 0.352, "formation_energy_eV_per_atom": -2.693, "structure_is_from": "the Materials Project"}, {"formula": "CaRe2O8", "space_group": "P-3m1", "share_of_atoms": 0.204, "formation_energy_eV_per_atom": -2.163, "structure_is_by_analogy": true}], "energy_above_that_mixture_meV_per_atom": 50}, "structure": {"cell": {"a": 5.56, "c": 5.141}, "sites": [["Ca", "1a", 0, 0, 0], ["Ac", "1d", "1/3", "2/3", 0.5], ["Re", "1e", "2/3", "1/3", 0], ["O", "6l", 0.3878, 0.058, 0.7909]], "relaxed_in": "r²SCAN", "before_relaxation": {"source": "a calculated one from the Alexandria database", "space_group": "P312", "cell": {"a": 5.605, "c": 5.18}, "sites": [["Ca", "1a", 0, 0, 0], ["Ac", "1d", "1/3", "2/3", 0.5], ["Re", "1e", "2/3", "1/3", 0], ["O", "6l", 0.3868, 0.0551, 0.7896]]}}, "notes_on_the_results": {"notes": ["Through its 6 O, Ca shares edges with 3 Re, and corners with 6 Ac. Through its 6 O, Ac shares corners with 6 Ca and 6 Re. Through its 6 O, Re shares edges with 3 Ca, and corners with 6 Ac.", "No moments survive from a start with parallel spins.", "The band gap is direct, at Γ."]}, "run_times": {"relaxation_and_ground_state": ["The learned potential PET-MAD, first guess at the structure, which DFT may not use (9 atoms): 12 s on 4 vCPUs (Intel Xeon).", "r²SCAN single point, 3 runs (9 atoms): from 4 s (4×4×4 k-mesh) to 42 s (80 k-points, spin-polarised) on 4 vCPUs, summing to 73 s.", "r²SCAN relaxation (9 atoms, 80 k-points, 6 steps): 54 s on 4 vCPUs (Intel Xeon).", "r²SCAN single point with band energies, 2 runs (9 atoms, 80 k-points): 5 s (bands at 3 k-points) and 12 s (bands at 65 k-points) on 4 vCPUs (AMD EPYC).", "r²SCAN+SOC single point with band energies (9 atoms, 4×4×4 k-mesh, bands at 7 k-points): 20 s on 4 vCPUs (AMD EPYC).", "Together these used 12 vCPU-minutes."]}}